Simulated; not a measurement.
{"formula": "SrIn2Sn6", "space_group": "Cmmm", "property": "Bader charges", "method": {"name": "r²SCAN, with Bader's analysis of the density", "program": "our DFT code", "known_error": "In our tests on over 100 crystals, our DFT code's and VASP's mean charges of an element differed by 0.01 e in the median, and by about 0.3 e at most, in perchlorates, where our DFT code's match a calculation with all the electrons."}, "notes": ["A Bader charge is not an oxidation state: in a salt it's usually smaller, and in an alloy it also counts how the atoms share the space.", "Our own script averages the atoms' charges, and gives any maximum of the density on a bond between two like atoms of a non-metal or metalloid to those atoms.", "Electrons between the atoms, as in an electride, count as an atom's unless the density has a maximum there.", "The values leave out spin–orbit coupling.", "The remaining notes are on the crystal's structure and ground state.", "r²SCAN puts grey tin, the reference for Sn, about 0.1 eV per atom too far below white tin, the metal (against the real difference in Mehl et al., arXiv:2010.07168). So a metal's formation energy can be about 0.1 eV too high for each Sn atom, as our fit to measured intermetallics also finds, with a wide scatter. That changes its energy above the hull only where elemental Sn is a competing phase."], "values": {"mean_charges_e": {"Sr": 1.24, "In": 0.2, "Sn": -0.27}, "mean_basin_volumes_Å3": {"Sr": 19.7, "In": 26.3, "Sn": 30.6}}, "structure": {"cell": {"a": 11.213, "b": 13.836, "c": 3.297}, "sites": [["Sr", "2a", 0, 0, 0], ["In", "4i", 0, 0.3686, 0], ["Sn", "4h", 0.2943, 0, 0.5], ["Sn", "8q", 0.1447, 0.1878, 0.5]], "relaxed_in": "r²SCAN", "starting_structure": "a calculated one from the Alexandria database"}, "ground_state": {"method": "r²SCAN", "program": "our DFT code", "energy_above_hull_meV_per_atom": 167, "magnetic_order": "none"}, "run_times": {"this_property": ["Our DFT code, r²SCAN single point with Bader charges (9 atoms, 384 k-points): 44 s on 4 vCPUs (Intel Xeon)."]}}